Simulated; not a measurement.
{"formula": "YSbSe3", "space_group": "P2_1/m", "property": "point defect", "of": {"defect": "Se on Sb's site"}, "method": {"name": "HSE06 supercell at one k-point, with the atoms held where r²SCAN+rVV10 left them after a search in PBEsol, and corrected for its size", "program": "VASP 6.6.1, with our DFT code for the band gap and the permittivities, and pydefect 0.10.1 for the correction", "known_error": "This sort of defect wasn't checked systematically, but donors' levels deeper than 0.1 eV were 0.3 eV from measured ones on average, and anion vacancies' 0.5 eV; it binds localised holes less deeply than our study in r²SCAN, by up to 2 eV in the widest gaps."}, "notes": ["Charges from +1 to −3 were calculated, in a supercell of 50 atoms whose images lie 10.9 Å apart. There, at one mean-value k-point, away from Γ, VASP relaxed 22 defect structures with PBEsol, and then, with r²SCAN+rVV10, the best at each charge that the defect held. A relaxation stops, often at its first step in the second functional, once it is predicted to gain under 4 meV more in the first or 8 meV in the second, and that gain is counted. One that runs out of steps may have up to 50 meV left. The size correction (after Kumagai and Oba) uses a static permittivity of 8 to 28 by axis.", "Only the nearest neighbours are listed, so longer bonds may be left out.", "The remaining notes are on the crystal's structure and ground state.", "Without spin–orbit coupling, a narrow gap in r²SCAN+rVV10 of a compound of Sb, Te, Hg or Tl can be too wide as well as too narrow."], "structure": {"cell": {"a": 7.237, "b": 4.044, "c": 9.69, "beta": 90.37}, "sites": [["Y", "2e", 0.0745, 0.25, 0.1839], ["Sb", "2e", 0.4128, 0.25, 0.7979], ["Se", "2e", 0.1, 0.25, 0.6569], ["Se", "2e", 0.4211, 0.25, 0.3424], ["Se", "2e", 0.7718, 0.25, 0.9921]], "relaxed_in": "r²SCAN+rVV10", "starting_structure": "a calculated one from the Alexandria database"}, "values": {"host_band_gap_eV": 1.33, "stable_charges": [1, -1, -3], "further_charges_may_be_stable": true, "transition_levels": [{"charges": "+1/-1", "above_valence_band_eV": 0.38, "below_conduction_band_eV": 0.95}, {"charges": "-1/-3", "above_valence_band_eV": 0.56, "below_conduction_band_eV": 0.78}]}, "ground_state": {"method": "r²SCAN+rVV10", "program": "our DFT code", "energy_above_hull_meV_per_atom": 30, "magnetic_order": "none"}, "notes_on_the_results": {"notes": ["VASP then ran HSE06 on six of the defect's structures and on the perfect cell, with the atoms held. Those are the states that were stable in r²SCAN or might become so, and the hybrid hasn't tested any other charge. The valence-band top is the perfect cell's highest level, moved by r²SCAN's step from its k-point to the true top, and the gap of 1.3 eV is HSE06's by our DFT code. These values leave out spin–orbit coupling, which narrows the ground state's gap by 0.05 eV.", "As the Fermi level rises through the gap, the defect's charge goes from +1 to −1, then −3. (+1/−1) lies 0.38 eV above the valence-band top and 0.95 eV below the conduction-band bottom. It takes more than one electron at once, but there the charge 0 lies 0.07 eV higher, so near that a negative U isn't shown. (−1/−3) lies 0.56 eV above the valence-band top and 0.78 eV below the conduction-band bottom. It takes more than one electron at once (negative U), and there the charge −2 lies 0.21 eV higher.", "Counting from the valence-band top, the study from r²SCAN+rVV10's energies, in the same gap, has (+1/0) unsettled at 0.22 eV; (0/−1) at 0.43 eV; (−1/−3) at 0.54 eV. That study's energy at a charge of 0 isn't plain r²SCAN's, whose self-interaction tends to spread a carrier. The trapped hole's energy is taken from its orbital, as calculated in the same structure without that carrier.", "At a charge of +1, it has 6 Se at 2.40 to 3.30 Å, where Sb had 6 Se at 2.64 to 3.20 Å. At a charge of −1, it has 3 Se at 2.47 to 2.66 Å, where Sb had 6 Se at 2.64 to 3.20 Å (of which 3 Se are now 3.80 to 3.87 Å away), and lies 1.0 Å off the site. At a charge of −3, it has 1 Se at 2.35 Å and 2 Y at 2.85 Å, where Sb had 6 Se at 2.64 to 3.20 Å (of which 5 Se are now 3.51 to 4.74 Å away), and lies 1.6 Å off the site, and one Se atom has moved 1.3 Å away from the defect's site.", "With self-interaction taken out, the study in r²SCAN traps a hole 0.43 eV from the valence-band top, at a charge of 0. Methods can differ by half an eV or more on such a carrier, even on one structure."]}, "run_times": {"this_property": ["Our DFT code, r²SCAN single point, 2 runs (10 atoms): 13 s (36 k-points) and 20 s (140 k-points) on 4 vCPUs (AMD EPYC).", "Our DFT code, r²SCAN single point with band energies (10 atoms, 36 k-points, bands at 86 k-points): 12 s on 16 vCPUs (AMD EPYC).", "Our DFT code, r²SCAN single point with band energies, 2 runs (10 atoms, 36 k-points): 12 s (bands at 22 k-points) and 22 s (bands at 29 k-points) on 4 vCPUs (AMD EPYC).", "Our DFT code, HSE06 single point with band energies (10 atoms, 72 k-points, bands at 3 k-points): 4.0 min on 16 vCPUs (Intel Xeon).", "Our DFT code, r²SCAN single point with band energies (10 atoms, 72 k-points, bands at 4 k-points): 11 s on 4 vCPUs (Intel Xeon 6975P-C).", "Our DFT code, r²SCAN DFPT Γ-point phonons, permittivity and Born charges with their ground state (10 atoms, 96 k-points, further k-points of its own for the field's response): 68 s on 16 vCPUs (AMD EPYC).", "pydefect, finite-size charge corrections, 34 runs: 2 to 5 s each on 4 vCPUs, summing to 92 s.", "Its runs, timed or not, include those on the perfect crystal, and the semilocal search for the defect's structures."]}}